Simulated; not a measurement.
{"formula": "CdP4", "space_group": "P2_1/c", "property": "phonon spectrum", "method": {"name": "harmonic phonons by finite displacements in r²SCAN", "program": "The DFT code for the forces and phonopy 4.13 for the interpolation, with our own scripts for the force constants and sums", "known_error": "In our tests of r²SCAN on insulators without moments, the highest optical frequency at Γ, without any longitudinal shift, was typically 1.3% from the measured one (91 crystals) and the entropy at 298 K 1.2% (62), with nine in ten within about 6 and 4%, but one soft polar mode was 30% too low."}, "notes": ["The force constants are from frozen waves at 8 distinct wavevectors, on a superlattice that is at least 10 Å across.", "The LO–TO splitting is from Born charges and ε∞ found by perturbation theory with r²SCAN.", "The sums over the modes are given whether or not the crystal survives to each temperature, and leave out anharmonicity and thermal expansion.", "An instability between the calculated wavevectors could be missed, as could a weak one to a uniform strain.", "The Debye temperature is that of a Debye spectrum with the same mean frequency, and can lie far from the usual one, which rests on the sound waves.", "The dispersion's lines are in the reciprocal axes of the conventional cell, and run from Γ up to the wave that doubles the primitive cell. A point with * is interpolated, which is least sure for the lowest branches, and can make a real mode imaginary. At ζ = 0 the longitudinal modes have their shift for that direction.", "Wavevectors q are in the reciprocal axes of the conventional cell."], "values": {"has_imaginary_modes": false, "highest_frequency_cm-1": 486, "optical_frequencies_at_gamma_cm-1": [33, 40, 79, 88, 102, 135, 148, 152, 162, 208, 244, 246, 248, 266, 269, 283, 285, 386, 394, 406, 412, 441, 444, 459, 461, 469, 479], "frequencies_at_zone_boundary_cm-1": {"q = (0, 0, 1/2)": [30, 30, 53, 53, 81, 81, 111, 111, 127, 127, 157, 157, 209, 209, 245, 245, 277, 277, 288, 288, 391, 391, 409, 409, 444, 444, 456, 456, 477, 477], "q = (1/2, 1/2, 1/2)": [30, 30, 58, 58, 75, 75, 119, 119, 152, 152, 166, 166, 220, 220, 221, 221, 285, 285, 294, 294, 405, 405, 416, 416, 420, 420, 458, 458, 478, 478], "q = (1/2, 0, 0)": [31, 49, 50, 66, 70, 80, 91, 121, 148, 153, 177, 184, 226, 242, 242, 249, 259, 264, 274, 294, 380, 385, 403, 410, 435, 436, 461, 464, 464, 486], "q = (1/2, 1/2, 0)": [34, 34, 68, 68, 76, 76, 132, 132, 142, 142, 155, 155, 188, 188, 246, 246, 280, 280, 303, 303, 398, 398, 414, 414, 425, 425, 464, 464, 472, 472], "q = (0, 1/2, 1/2)": [37, 37, 62, 62, 97, 97, 118, 118, 137, 137, 192, 192, 219, 219, 238, 238, 271, 271, 286, 286, 404, 404, 409, 409, 413, 413, 460, 460, 481, 481], "q = (0, 1/2, 0)": [37, 37, 65, 65, 85, 85, 139, 139, 146, 146, 178, 178, 201, 201, 239, 239, 276, 276, 288, 288, 400, 400, 409, 409, 416, 416, 464, 464, 477, 477], "q = (1/2, 0, 1/2)": [40, 40, 65, 65, 89, 89, 125, 125, 146, 146, 176, 176, 212, 212, 252, 252, 272, 272, 279, 279, 382, 382, 407, 407, 435, 435, 459, 459, 479, 479]}, "dispersion_cm-1": {"(ζ, 0, 0)": {"ζ = 0": [0, 0, 0, 33, 52, 79, 90, 102, 148, 152, 159, 162, 208, 244, 246, 248, 266, 269, 284, 285, 386, 394, 406, 412, 441, 444, 459, 462, 469, 479], "ζ = 1/4*": [30, 32, 49, 52, 79, 79, 83, 94, 155, 157, 164, 168, 222, 238, 244, 247, 266, 268, 277, 290, 383, 389, 405, 411, 438, 440, 461, 461, 467, 483], "ζ = 1/2": [31, 49, 50, 66, 70, 80, 91, 121, 148, 153, 177, 184, 226, 242, 242, 249, 259, 264, 274, 294, 380, 385, 403, 410, 435, 436, 461, 464, 464, 486]}, "(0, ζ, 0)": {"ζ = 0": [0, 0, 0, 40, 40, 88, 88, 105, 135, 148, 152, 163, 208, 244, 246, 250, 266, 272, 283, 285, 386, 394, 406, 412, 441, 444, 461, 461, 469, 479], "ζ = 1/4*": [33, 37, 44, 62, 70, 84, 104, 114, 134, 156, 165, 172, 209, 217, 232, 259, 272, 278, 281, 286, 390, 399, 406, 408, 427, 435, 462, 464, 471, 480], "ζ = 1/2": [37, 37, 65, 65, 85, 85, 139, 139, 146, 146, 178, 178, 201, 201, 239, 239, 276, 276, 288, 288, 400, 400, 409, 409, 416, 416, 464, 464, 477, 477]}, "(0, 0, ζ)": {"ζ = 0": [0, 0, 0, 33, 40, 79, 99, 102, 135, 148, 152, 162, 208, 244, 248, 248, 266, 269, 285, 290, 386, 394, 406, 412, 441, 447, 459, 461, 469, 479], "ζ = 1/4*": [24, 27, 42, 43, 58, 85, 103, 105, 130, 134, 146, 172, 212, 221, 240, 254, 273, 274, 287, 290, 388, 393, 407, 412, 442, 446, 458, 458, 473, 479], "ζ = 1/2": [30, 30, 53, 53, 81, 81, 111, 111, 127, 127, 157, 157, 209, 209, 245, 245, 277, 277, 288, 288, 391, 391, 409, 409, 444, 444, 456, 456, 477, 477]}}, "density_of_states": {"bin_width_cm-1": 25, "percent_of_modes": [0, 7, 7, 6, 4, 7, 5, 4, 5, 5, 6, 9, 0, 0, 0, 5, 10, 5, 9, 5]}, "mean_frequency_cm-1": 253, "mean_frequency_by_element_cm-1": {"Cd": 76, "P": 297}, "debye_temperature_of_the_mean_frequency_K": 485, "widest_gap_cm-1": 77, "branch_groups": [{"branches": 20, "range_cm-1": [0, 303], "kinetic_energy_percent": {"P": 70, "Cd": 30}}, {"branches": 6, "range_cm-1": [380, 448], "kinetic_energy_percent": {"P": 100}}, {"branches": 4, "range_cm-1": [456, 486], "kinetic_energy_percent": {"P": 100}}], "zero_point_energy_meV_per_atom": 47.0, "vibrational_free_energy_meV_per_atom": {"50 K": 46, "100 K": 43, "200 K": 27, "298 K": 3, "600 K": -112, "1000 K": -323}, "vibrational_entropy_J_per_K_mol_atoms": {"50 K": 3.9, "100 K": 9.6, "200 K": 20.0, "298 K": 28.0, "600 K": 44.0, "1000 K": 56.4}, "isochoric_heat_capacity_J_per_K_mol_atoms": {"50 K": 5.7, "100 K": 11.3, "200 K": 18.4, "298 K": 21.4, "600 K": 24.0, "1000 K": 24.6}, "isochoric_specific_heat_at_298_K_J_per_g_K": 0.454, "mean_on_site_force_constant_N_per_m": {"Cd": 58, "P": 191}, "rms_displacement_along_one_axis_at_298_K_Å": {"Cd": 0.16, "P": 0.09}, "rms_displacement_along_one_axis_at_0_K_Å": {"Cd": 0.052, "P": 0.05}, "rms_displacement_by_axis_at_298_K_Å": {"Cd": {"a": 0.176, "b": 0.176, "c": 0.12}, "P": {"a": 0.093, "b": 0.089, "c": 0.088}}}, "structure": {"cell": {"a": 5.289, "b": 5.176, "c": 7.66, "beta": 99.41}, "sites": [["Cd", "2a", 0, 0, 0], ["P", "4e", 0.2623, 0.2104, 0.7519], ["P", "4e", 0.3995, 0.602, 0.1003]], "relaxed_in": "r²SCAN", "starting_structure": "a measured one from the Crystallography Open Database"}, "ground_state": {"method": "r²SCAN", "program": "dft", "energy_above_hull_meV_per_atom": 0, "magnetic_order": "none"}, "notes_on_the_results": {"notes": ["The optical frequencies at Γ are without the shift of the longitudinal modes, which takes none above the highest.", "The zone's boundary is listed only where a wave doubles the cell. The softest mode there has 97% of its kinetic energy on Cd. Cd moves furthest.", "The remaining notes are on the crystal's structure and ground state.", "At its size, the gap in r²SCAN is typically 20 to 40% too narrow, by our tests, and can be under half the real one."]}, "run_times": {"this_property": ["r²SCAN single point (10 atoms, 256 k-points): 21 s on 4 vCPUs (AMD EPYC).", "r²SCAN single point, 77 runs: from 11 s (10 atoms, 256 k-points) to 37 s (20 atoms, 128 k-points) on 16 vCPUs, summing to 31 min.", "r²SCAN DFPT permittivity and Born charges with their ground state (10 atoms, 120 k-points, 486-point k-mesh for the density and further k-points of its own for the field's response): 89 s on 16 vCPUs (AMD EPYC).", "phonopy, phonon spectrum and thermal properties from given force constants (10 atoms): 3 s on 4 vCPUs (AMD EPYC).", "phonopy, phonon density of states from given force constants (10 atoms): 3 s on 4 vCPUs (AMD EPYC).", "phonopy, phonon dispersion from given force constants (10 atoms): 2 s on 4 vCPUs (AMD EPYC).", "Together these used 8.7 vCPU-hours."]}}